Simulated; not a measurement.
{"formula": "Zn4B2S6O25", "space_group": "P-3", "property": "dielectric response", "method": {"name": "r²SCAN perturbation theory, at 0 K", "program": "dft", "known_error": "In our tests against measurements, in r²SCAN, electronic permittivities of main-group and closed-shell compounds were typically 4% too high (65 crystals), and static ones under 20 were 4% off (85, mostly measured at room temperature)."}, "notes": ["The indices and the reflectance, at normal incidence, hold well below the gap and above the vibrations, and the polarisability is by Clausius and Mossotti's relation. A single permittivity is a mean over directions, and the single index and the reflectance follow from the mean electronic permittivity. The principal indices are listed lowest first, and the birefringence is their spread.", "Tensors have x along a and y in the plane of a and b, and a Born tensor is that of the atom at its site's listed position, with a row for each direction of the field. An element's sites are numbered in the structure's order.", "The listed frequencies are harmonic, at Γ and transverse, with each degenerate set given once. Stability away from Γ wasn't calculated.", "The remaining notes are on the crystal's structure and ground state.", "The gap in r²SCAN is typically 20 to 30% too narrow, by our tests."], "structure": {"cell": {"a": 8.004, "c": 7.501}, "sites": [["Zn", "2d", "1/3", "2/3", 0.0418], ["Zn", "2d", "1/3", "2/3", 0.4501], ["B", "2c", 0, 0, 0.1797], ["S", "6g", 0.0402, 0.3514, 0.7479], ["O", "1a", 0, 0, 0], ["O", "6g", 0.0596, 0.8664, 0.2613], ["O", "6g", 0.1187, 0.6035, 0.2466], ["O", "6g", 0.1571, 0.4187, 0.9096], ["O", "6g", 0.1524, 0.4268, 0.5854]], "relaxed_in": "r²SCAN", "starting_structure": "a calculated one from the Open Quantum Materials Database"}, "values": {"static_permittivity": 7.33, "electronic_permittivity": 2.73, "ionic_permittivity": 4.61, "refractive_index": 1.65, "principal_refractive_indices": [1.645, 1.654, 1.654], "birefringence": 0.008, "reflectance_below_the_gap": 0.06, "electronic_polarisability_Å3_per_formula_unit": 36.3, "static_permittivity_tensor": [[7.46, 0, 0], [0, 7.46, 0], [0, 0, 7.07]], "electronic_permittivity_tensor": [[2.73, 0, 0], [0, 2.73, 0], [0, 0, 2.71]], "born_charges_e": [{"site": "Zn1", "mean": 2.56, "tensor": [[2.52, 0.21, 0], [-0.21, 2.52, 0], [0, 0, 2.64]]}, {"site": "Zn2", "mean": 2.6, "tensor": [[2.51, 0.19, 0], [-0.19, 2.51, 0], [0, 0, 2.8]]}, {"site": "B", "mean": 2.94, "tensor": [[2.95, 0.59, 0], [-0.59, 2.95, 0], [0, 0, 2.93]]}, {"site": "S", "mean": 3.81, "tensor": [[4.01, -0.48, -0.04], [0.5, 3.84, -0.03], [0.05, -0.35, 3.57]]}, {"site": "O1", "mean": -1.76, "tensor": [[-1.06, -0.12, 0], [0.12, -1.06, 0], [0, 0, -3.16]]}, {"site": "O2", "mean": -1.65, "tensor": [[-1.25, 0.62, -0.2], [0.63, -2.74, 0.29], [-0.25, 0.39, -0.96]]}, {"site": "O3", "mean": -1.64, "tensor": [[-2.73, 0.13, 0.03], [0.05, -0.94, 0.02], [-0.01, 0.04, -1.25]]}, {"site": "O4", "mean": -1.45, "tensor": [[-1.22, -0.26, -0.52], [-0.4, -1.39, -0.66], [-0.51, -0.44, -1.75]]}, {"site": "O5", "mean": -1.47, "tensor": [[-1.19, -0.26, 0.51], [-0.4, -1.36, 0.74], [0.49, 0.59, -1.86]]}], "infrared_active_frequencies_cm-1": [74, 99, 137, 156, 169, 170, 192, 200, 209, 213, 215, 266, 300, 310, 367, 432, 442, 465, 498, 545, 566, 603, 611, 622, 654, 755, 812, 984, 1042, 1053, 1065, 1151, 1205, 1230, 1250, 1444], "permittivity_that_each_adds": [0.02, 0.0, 0.88, 0.61, 0.0, 0.71, 0.63, 0.16, 0.01, 0.08, 0.0, 0.01, 0.0, 0.12, 0.0, 0.05, 0.02, 0.0, 0.09, 0.23, 0.0, 0.01, 0.06, 0.05, 0.02, 0.03, 0.23, 0.16, 0.02, 0.08, 0.01, 0.15, 0.0, 0.08, 0.06, 0.02], "other_optical_frequencies_cm-1": [80, 90, 106, 127, 135, 145, 146, 168, 191, 204, 216, 257, 284, 287, 335, 345, 452, 467, 491, 501, 559, 608, 611, 632, 648, 673, 817, 991, 1031, 1040, 1124, 1141, 1180, 1198, 1205, 1294], "highest_polar_longitudinal_frequency_cm-1": 1477}, "ground_state": {"method": "r²SCAN", "program": "dft", "energy_above_hull_meV_per_atom": 0, "magnetic_order": "none"}, "notes_on_the_results": {"notes": ["Of the 4.61 that the ions add to the mean permittivity, 0.88 comes from the vibration at 137 cm⁻¹ (kinetic energy 53% O and 43% Zn), 0.71 from that at 170 cm⁻¹ (66% O and 26% Zn) and 0.63 from that at 192 cm⁻¹ (50% O and 37% Zn). The polar vibrations' mean frequency, weighted by what each adds and taken over inverse squares, is 192 cm⁻¹.", "The lowest optical vibration's kinetic energy is 58% O, 24% Zn and 17% S, and the highest one's 66% O and 29% B.", "The structure's symmetry forbids piezoelectricity."]}, "run_times": {"this_property": ["r²SCAN DFPT Γ-point phonons, permittivity and Born charges with their ground state (37 atoms, 3×3×3 k-mesh, further k-points of its own for the field's response): 1.9 min on 16 vCPUs (Intel Xeon)."]}}